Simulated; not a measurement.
{"formula": "TaMnIr2", "space_group": "I4/mmm", "property": "electric field gradients and quadrupole couplings", "method": {"name": "r²SCAN", "program": "dft", "known_error": "These runs use the DFT code's usual PAW data, as the ground state did."}, "notes": ["The gradients are for atoms at rest. Vzz is the tensor's principal value of largest size. A coupling is the size of eQVzz/h, for the isotope's tabulated quadrupole moment Q (Stone, IAEA, INDC(NDS)-0833, 2021).", "Spin–orbit coupling is left out, which can move the gradients at and beside Ta and Ir. In our tests it moved some heavy elements' by next to nothing, and Bi's in Bi₂Se₃ by over half.", "The gradients are those of the magnetic state, whose order, uneven filling of the orbitals or slight distortion can give a site a gradient or an asymmetry that the structure's symmetry forbids. Where it makes a site's atoms differ, the largest is given. An NQR line leaves out the hyperfine field of that order, which would split it.", "The remaining notes are on the crystal's structure and ground state.", "r²SCAN can give a metal moments that are too large, or that the real one lacks, and can choose the wrong order."], "caution": "Some of these results are doubtful; see the notes after them.", "structure": {"cell": {"a": 4.111, "c": 7.132}, "sites": [["Ta", "2a", 0, 0, 0], ["Mn", "2b", 0, 0, 0.5], ["Ir", "4d", 0, 0.5, 0.25]], "relaxed_in": "r²SCAN", "starting_structure": "a calculated one from the Alexandria database"}, "values": {"sites": {"Ta": {"Vzz_1e21_V_per_m2": -1.76, "asymmetry": 0.0, "isotope": "181Ta", "quadrupole_coupling_size_MHz": 135, "highest_NQR_line_MHz": 28.9}, "Mn": {"Vzz_1e21_V_per_m2": 0.0}, "Ir": {"Vzz_1e21_V_per_m2": 7.33, "asymmetry": 0.1, "Vzz_axis": "along c", "isotope": "191Ir", "quadrupole_coupling_size_MHz": 145, "highest_NQR_line_MHz": 72.5}}}, "ground_state": {"method": "r²SCAN", "program": "dft", "energy_above_hull_meV_per_atom": 0, "magnetic_order": "antiferromagnetic"}, "notes_on_the_results": {"notes": ["By Löwdin's projections in the DFT code, Ir's d orbitals hold 8.03 electrons, and dxy + dx²−y² − (dxz + dyz)/2 − dz² is −0.08, with z along the axis of Vzz. These counts move charge from anions to cations, so they compare only between sites with like neighbours, and to about 0.03 electron. A positive imbalance makes Vzz more positive, but uneven p orbitals, which aren't counted, often outweigh it.", "At Mn, Vzz is under 0.005 in size, and is counted as zero.", "The gradient at Ir is less sure than the known error says.", "At Ta, a coarser mesh of k-points may change the gradient by up to a quarter, or by 0.04 × 10²¹ V/m² where it is small."]}, "run_times": {"this_property": ["r²SCAN single point with electric field gradients (16 atoms, 864 k-points, spin-polarised): 56 s on 16 vCPUs (Intel Xeon).", "r²SCAN single point with electric field gradients on a coarser k-mesh as a check (16 atoms, 392 k-points, spin-polarised): 3.2 min on 4 vCPUs (Intel Xeon).", "r²SCAN single point (16 atoms, 864 k-points, spin-polarised): 89 s on 16 vCPUs (Intel Xeon).", "Together these used 51 vCPU-minutes."]}}